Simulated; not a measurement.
{"material": "CuAl₂ on Si(111)", "family": "metallic compounds on silicon and germanium", "design": {"semiconductor": "Si", "face": "(111)", "contact": "CuAl2"}, "name": "CuAl₂ on Si(111)", "semiconductor": "Si", "semiconductor_face": "(111)", "contact": "CuAl2", "contact_structure": "relaxed from COD 9012196", "contact_space_group": "I4/mcm", "spin": "none, so any magnetic order is left out", "terminating_element": null, "segregated_element": null, "method": "Periodic cells of alternating semiconductor and contact, each with two interfaces and its own orientation of the contact, which takes the strain. The learned potential PET-MAD chose each cell's endings and arrangement. Our DFT code then relaxed all but the semiconductor's middle in r²SCAN (PAW, 480 eV). A barrier joins r²SCAN's Fermi level to the bulk's HSE06 band edges through the electrostatic potential in that middle, with spin–orbit coupling in the valence edge. It and the interface energy are means of the cell's two interfaces. The interface energy is against the bulk semiconductor and the strained contact, whose strain energy is the learned potential's, at the chemical potentials given, which are in the middle of any range that is left free, and against the pure element for any added atoms. That with no reservoir has each cell at the potentials that favour it least, of those that the two crystals allow. A relaxation has settled once its forces are under 0.12 eV/Å and the next step promises under 0.03 eV, or once they are under 0.35 eV/Å and two steps have gained under 0.03 eV.", "check_against_measurements": {"summary": "This method failed its comparison with measurements on such contacts. Against published barriers of 12 compound contacts on Si and Ge, half of them sputtered nitrides and most with one reading, it was 0.30 eV off (root mean square). The difference between two contacts was 0.36 eV off, which is worse than the 0.26 eV of predicting none, and had the right sign in only 7 of 18 pairs that differ by 0.2 eV or more. Three of the nitrides, including the worst miss, had an amorphous layer at the interface, which the calculation lacks, but it fails without them too. SiGe and interface energies are unchecked. So these values are this method's, and aren't known to be a real contact's.", "properties": {}}, "notes": ["every interface is clean and at 0 K; the search lets the outer 3 to 4 Å of each crystal mix, which for a reactive metal can take up most or all of the contact, as that may be only 11 Å thick", "the search is short and can miss the lowest arrangement, and the barriers have no image lowering or band bending", "the k-mesh is shifted to leave out the zone's centre, so states at a band's very edge aren't sampled; a negative barrier means that the Fermi level lies in the band, and its size is rough", "VASP supplied the band edges' small steps from the k-mesh to the true extrema, and the spin–orbit shift"], "electron_barrier_eV": 0.62, "hole_barrier_eV": 0.5, "hse06_band_gap_eV": 1.12, "interface_energy_J_per_m2": 0.91, "interface_energy_with_no_reservoir_J_per_m2": 0.91, "values_are": "means over the cells", "cells_without_a_result": 0, "barrier_standard_error_eV": 0.07, "barrier_standard_error_is": "from these cells' scatter", "chemical_potentials_against_the_elements_eV": {"Si": 0.0, "Cu": -0.24, "Al": -0.12}, "cells": [{"contact_face": "(211)", "contact_strains_percent": [4.5, -0.2], "area_angstrom2": 76.9, "formula": "Al48Cu24Si96", "electron_barrier_eV": 0.49, "hole_barrier_eV": 0.63, "interface_energy_J_per_m2": 0.95, "k_mesh": [4, 4, 1], "largest_force_eV_per_angstrom": 0.034, "relaxation_settled": true, "thickest_mixed_layer_angstrom": 0.0, "contact_atoms": 72, "contact_atoms_over_3.6_angstrom_from_the_semiconductors": 48, "structure_from_the_learned_potential": {"lattice_angstrom": [[-3.846, -6.662, 0.0], [7.693, -6.662, 0.0], [-1.716, 0.835, 39.069]], "species": ["Al", "Al", "Al", "Al", "Al", "Al", "Al", "Al", "Cu", "Cu", "Cu", "Cu", "Al", "Al", "Al", "Al", "Al", "Al", "Al", "Al", "Cu", "Cu", "Si", "Si", "Si", "Si", "Si", "Si", "Si", "Si", "Si", "Si", "Si", "Si", "Si", "Si", "Si", "Si", "Si", "Si", "Si", "Si", "Si", "Si", "Si", "Si", "Si", "Si", "Si", "Si", "Si", "Si", "Si", "Si", "Si", "Si", "Si", "Si", "Si", "Si", "Si", "Si", "Si", "Si", "Si", "Si", "Si", "Si", "Si", "Si", "Si", "Si", "Si", "Si", "Si", "Si", "Si", "Si", "Si", "Si", "Si", "Si", "Si", "Si", "Si", "Si", "Si", "Si", "Si", "Si", "Si", "Si", "Si", "Si", "Si", "Si", "Si", "Si", "Si", "Si", "Si", "Si", "Si", "Si", "Si", "Si", "Si", "Si", "Si", "Si", "Si", "Si", "Si", "Si", "Si", "Si", "Si", "Si", "Cu", "Cu", "Al", "Al", "Al", "Al", "Al", "Al", "Al", "Al", "Cu", "Cu", "Cu", "Cu", "Al", "Al", "Al", "Al", "Al", "Al", "Al", "Al", "Cu", "Cu", "Cu", "Cu", "Al", "Al", "Al", "Al", "Al", "Al", "Al", "Al", "Cu", "Cu", "Cu", "Cu", "Al", "Al", "Al", "Al", "Al", "Al", "Al", "Al", "Cu", "Cu", "Cu", "Cu"], "cartesian_positions_angstrom": [[3.668, -10.699, -16.418], [-0.199, -7.34, -16.397], [-0.827, -4.135, -16.183], [2.931, -7.458, -16.166], [5.554, -6.411, -16.161], [1.759, -2.993, -16.054], [0.981, -9.718, -15.731], [-2.884, -6.464, -15.696], [5.137, -8.821, -15.535], [1.31, -5.475, -15.445], [3.069, -9.3, -14.367], [-0.829, -5.952, -14.354], [3.343, -4.885, -14.042], [-0.601, -1.555, -14.066], [2.568, -11.764, -13.944], [5.235, -10.708, -13.904], [1.4, -7.356, -13.852], [-1.279, -8.396, -13.784], [0.588, -3.925, -13.656], [4.503, -7.28, -13.671], [0.965, -9.761, -13.172], [-2.982, -6.402, -13.143], [3.9, -11.16, -11.555], [5.784, -7.795, -11.513], [3.769, -4.437, -11.464], [1.901, -7.769, -11.441], [-1.879, -7.79, -11.381], [0.034, -4.463, -11.33], [1.943, -10.034, -10.716], [3.864, -6.675, -10.655], [-1.915, -3.338, -10.648], [-0.0, -0.026, -10.639], [0.015, -6.675, -10.539], [1.915, -3.326, -10.513], [1.933, -10.0, -8.299], [3.85, -6.657, -8.275], [5.761, -9.988, -8.271], [0.006, 0.002, -8.254], [0.008, -6.657, -8.206], [1.937, -3.32, -8.185], [5.773, -5.549, -7.477], [3.844, -8.878, -7.477], [-0.007, -2.218, -7.462], [-1.924, -5.543, -7.461], [0.025, -8.882, -7.454], [1.937, -5.55, -7.45], [0.0, -2.221, -5.104], [5.77, -5.552, -5.104], [0.0, -8.883, -5.104], [-1.923, -5.552, -5.104], [3.846, -8.883, -5.104], [1.923, -5.552, -5.104], [-1.923, -7.773, -4.318], [3.846, -11.104, -4.318], [1.923, -7.773, -4.318], [0.0, -4.442, -4.318], [5.77, -7.773, -4.318], [3.846, -4.442, -4.318], [-1.923, -7.773, -1.963], [3.846, -11.104, -1.963], [1.923, -7.773, -1.963], [0.0, -4.442, -1.963], [5.77, -7.773, -1.963], [3.846, -4.442, -1.963], [0.0, -6.662, -1.178], [5.77, -9.993, -1.178], [3.846, -6.662, -1.178], [1.923, -3.331, -1.178], [0.0, 0.0, -1.178], [1.923, -9.993, -1.178], [0.0, -6.662, 1.178], [5.77, -9.993, 1.178], [3.846, -6.662, 1.178], [1.923, -3.331, 1.178], [0.0, 0.0, 1.178], [1.923, -9.993, 1.178], [1.923, -5.552, 1.963], [0.0, -2.221, 1.963], [5.77, -5.552, 1.963], [0.0, -8.883, 1.963], [-1.923, -5.552, 1.963], [3.846, -8.883, 1.963], [1.923, -5.552, 4.318], [0.0, -2.221, 4.318], [5.77, -5.552, 4.318], [0.0, -8.883, 4.318], [-1.923, -5.552, 4.318], [3.846, -8.883, 4.318], [3.846, -4.442, 5.104], [-1.923, -7.773, 5.104], [3.846, -11.104, 5.104], [1.923, -7.773, 5.104], [0.0, -4.442, 5.104], [5.77, -7.773, 5.104], [-1.937, -7.774, 7.45], [-0.027, -4.441, 7.454], [1.923, -7.782, 7.462], [3.853, -4.444, 7.463], [5.767, -7.774, 7.479], [3.849, -11.108, 7.478], [1.908, -3.342, 8.186], [-0.008, -6.667, 8.204], [3.839, -6.664, 8.253], [1.932, -9.999, 8.272], [-0.003, -0.004, 8.275], [5.76, -9.985, 8.3], [1.928, -3.337, 10.514], [-0.018, -6.649, 10.536], [3.846, -6.636, 10.638], [1.91, -9.989, 10.648], [3.831, -13.311, 10.655], [5.748, -9.953, 10.718], [-0.038, -8.86, 11.326], [1.878, -5.537, 11.376], [-1.899, -5.555, 11.444], [0.076, -2.224, 11.468], [5.753, -5.532, 11.509], [3.788, -8.831, 11.551], [2.978, -6.937, 13.139], [-0.972, -3.576, 13.165], [3.166, -12.718, 13.672], [-0.6, -9.402, 13.648], [1.279, -4.942, 13.777], [-1.399, -5.982, 13.852], [2.45, -9.294, 13.896], [5.119, -8.239, 13.948], [4.428, -5.108, 14.07], [0.494, -1.784, 14.042], [0.819, -7.383, 14.349], [4.612, -10.704, 14.36], [-1.321, -7.863, 15.448], [2.543, -11.176, 15.533], [2.87, -6.869, 15.692], [-0.995, -3.614, 15.725], [2.075, -3.684, 16.049], [5.974, -6.925, 16.16], [-2.942, -5.883, 16.156], [0.818, -9.207, 16.172], [0.185, -5.99, 16.395], [4.011, -9.295, 16.414], [0.449, -1.714, 16.6], [4.291, -5.007, 16.659], [6.096, -8.855, 17.8], [2.241, -5.518, 17.819], [-1.312, -7.882, 18.026], [2.531, -11.228, 18.076], [-2.01, -4.653, 18.358], [1.817, -7.978, 18.358], [0.58, -3.533, 18.42], [4.401, -6.862, 18.431], [-0.12, -0.304, 18.702], [3.697, -3.612, 18.726], [4.01, -9.336, 18.936], [0.162, -6.002, 18.947], [1.954, -9.829, 20.13], [-1.892, -6.501, 20.12], [6.111, -8.883, 20.342], [2.234, -5.529, 20.366], [5.411, -5.643, 20.634], [1.539, -2.311, 20.642], [4.148, -11.192, 20.702], [0.284, -7.853, 20.702], [3.43, -7.929, 20.992], [-0.421, -4.614, 21.041], [3.714, -3.649, 21.265], [-0.124, -0.326, 21.247], [1.665, -4.126, 22.463], [5.518, -7.496, 22.407]]}, "structure_relaxed_in_r2scan": {"lattice_angstrom": [[-3.846, -6.662, 0.0], [7.693, -6.662, 0.0], [-1.679, 0.77, 39.086]], "species": ["Al", "Al", "Al", "Al", "Al", "Al", "Al", "Al", "Cu", "Cu", "Cu", "Cu", "Al", "Al", "Al", "Al", "Al", "Al", "Al", "Al", "Cu", "Cu", "Si", "Si", "Si", "Si", "Si", "Si", "Si", "Si", "Si", "Si", "Si", "Si", "Si", "Si", "Si", "Si", "Si", "Si", "Si", "Si", "Si", "Si", "Si", "Si", "Si", "Si", "Si", "Si", "Si", "Si", "Si", "Si", "Si", "Si", "Si", "Si", "Si", "Si", "Si", "Si", "Si", "Si", "Si", "Si", "Si", "Si", "Si", "Si", "Si", "Si", "Si", "Si", "Si", "Si", "Si", "Si", "Si", "Si", "Si", "Si", "Si", "Si", "Si", "Si", "Si", "Si", "Si", "Si", "Si", "Si", "Si", "Si", "Si", "Si", "Si", "Si", "Si", "Si", "Si", "Si", "Si", "Si", "Si", "Si", "Si", "Si", "Si", "Si", "Si", "Si", "Si", "Si", "Si", "Si", "Si", "Si", "Cu", "Cu", "Al", "Al", "Al", "Al", "Al", "Al", "Al", "Al", "Cu", "Cu", "Cu", "Cu", "Al", "Al", "Al", "Al", "Al", "Al", "Al", "Al", "Cu", "Cu", "Cu", "Cu", "Al", "Al", "Al", "Al", "Al", "Al", "Al", "Al", "Cu", "Cu", "Cu", "Cu", "Al", "Al", "Al", "Al", "Al", "Al", "Al", "Al", "Cu", "Cu", "Cu", "Cu"], "cartesian_positions_angstrom": [[3.654, -10.702, -16.427], [-0.186, -7.329, -16.43], [-0.82, -4.098, -16.188], [2.93, -7.43, -16.166], [5.543, -6.381, -16.128], [1.736, -2.943, -16.04], [0.95, -9.692, -15.696], [-2.863, -6.458, -15.702], [5.13, -8.813, -15.578], [1.305, -5.453, -15.468], [3.067, -9.289, -14.415], [-0.815, -5.935, -14.374], [3.332, -4.883, -14.032], [-0.572, -1.538, -14.128], [2.582, -11.723, -13.932], [5.225, -10.712, -13.959], [1.416, -7.345, -13.868], [-1.228, -8.361, -13.811], [0.549, -3.926, -13.663], [4.498, -7.3, -13.681], [0.975, -9.739, -13.15], [-2.961, -6.402, -13.152], [3.888, -11.194, -11.541], [5.76, -7.79, -11.5], [3.764, -4.467, -11.457], [1.914, -7.784, -11.437], [-1.885, -7.825, -11.386], [0.028, -4.483, -11.333], [1.936, -10.058, -10.711], [3.859, -6.683, -10.616], [-1.921, -3.352, -10.659], [-0.006, -0.057, -10.632], [0.009, -6.702, -10.555], [1.913, -3.354, -10.517], [1.924, -10.001, -8.301], [3.841, -6.657, -8.252], [5.752, -9.991, -8.277], [-0.0, -0.003, -8.254], [0.001, -6.662, -8.216], [1.932, -3.324, -8.187], [5.768, -5.549, -7.474], [3.837, -8.884, -7.476], [-0.014, -2.223, -7.465], [-1.928, -5.546, -7.466], [0.018, -8.885, -7.454], [1.926, -5.553, -7.447], [0.0, -2.221, -5.104], [5.77, -5.552, -5.104], [0.0, -8.883, -5.104], [-1.923, -5.552, -5.104], [3.846, -8.883, -5.104], [1.923, -5.552, -5.104], [-1.923, -7.773, -4.318], [3.846, -11.104, -4.318], [1.923, -7.773, -4.318], [0.0, -4.442, -4.318], [5.77, -7.773, -4.318], [3.846, -4.442, -4.318], [-1.923, -7.773, -1.963], [3.846, -11.104, -1.963], [1.923, -7.773, -1.963], [0.0, -4.442, -1.963], [5.77, -7.773, -1.963], [3.846, -4.442, -1.963], [0.0, -6.662, -1.178], [5.77, -9.993, -1.178], [3.846, -6.662, -1.178], [1.923, -3.331, -1.178], [0.0, 0.0, -1.178], [1.923, -9.993, -1.178], [0.0, -6.662, 1.178], [5.77, -9.993, 1.178], [3.846, -6.662, 1.178], [1.923, -3.331, 1.178], [0.0, 0.0, 1.178], [1.923, -9.993, 1.178], [1.923, -5.552, 1.963], [0.0, -2.221, 1.963], [5.77, -5.552, 1.963], [0.0, -8.883, 1.963], [-1.923, -5.552, 1.963], [3.846, -8.883, 1.963], [1.923, -5.552, 4.318], [0.0, -2.221, 4.318], [5.77, -5.552, 4.318], [0.0, -8.883, 4.318], [-1.923, -5.552, 4.318], [3.846, -8.883, 4.318], [3.846, -4.442, 5.104], [-1.923, -7.773, 5.104], [3.846, -11.104, 5.104], [1.923, -7.773, 5.104], [0.0, -4.442, 5.104], [5.77, -7.773, 5.104], [-1.93, -7.772, 7.446], [-0.021, -4.438, 7.453], [1.924, -7.778, 7.466], [3.857, -4.438, 7.465], [5.767, -7.774, 7.473], [3.853, -11.101, 7.476], [1.911, -3.338, 8.186], [-0.006, -6.661, 8.212], [3.843, -6.658, 8.251], [1.938, -9.994, 8.276], [0.002, -0.004, 8.249], [5.766, -9.985, 8.298], [1.926, -3.305, 10.516], [-0.018, -6.621, 10.55], [3.843, -6.602, 10.629], [1.915, -9.971, 10.657], [3.826, -13.301, 10.613], [5.749, -9.926, 10.706], [-0.034, -8.838, 11.332], [1.876, -5.497, 11.382], [-1.922, -5.538, 11.432], [0.073, -2.193, 11.454], [5.77, -5.533, 11.496], [3.8, -8.79, 11.538], [2.943, -6.921, 13.148], [-0.992, -3.587, 13.142], [3.174, -12.686, 13.678], [-0.569, -9.395, 13.658], [1.212, -4.962, 13.806], [-1.433, -5.977, 13.863], [2.447, -9.272, 13.951], [5.093, -8.262, 13.925], [4.397, -5.123, 14.122], [0.495, -1.778, 14.026], [0.795, -7.387, 14.366], [4.604, -10.696, 14.406], [-1.328, -7.867, 15.462], [2.539, -11.167, 15.572], [2.838, -6.859, 15.698], [-0.976, -3.624, 15.691], [2.082, -3.707, 16.033], [5.965, -6.932, 16.121], [-2.953, -5.886, 16.159], [0.798, -9.216, 16.183], [0.162, -5.988, 16.42], [4.015, -9.278, 16.417], [0.434, -1.724, 16.582], [4.278, -5.016, 16.681], [6.096, -8.852, 17.799], [2.24, -5.516, 17.853], [-1.311, -7.89, 18.016], [2.55, -11.25, 18.084], [-2.011, -4.673, 18.35], [1.81, -7.967, 18.365], [0.575, -3.55, 18.406], [4.403, -6.872, 18.425], [-0.104, -0.33, 18.701], [3.69, -3.634, 18.752], [4.019, -9.351, 18.944], [0.163, -6.007, 18.958], [1.96, -9.842, 20.134], [-1.877, -6.524, 20.119], [6.134, -8.896, 20.325], [2.236, -5.538, 20.376], [5.424, -5.662, 20.654], [1.559, -2.321, 20.674], [4.168, -11.227, 20.712], [0.296, -7.858, 20.726], [3.428, -7.941, 20.995], [-0.403, -4.641, 21.063], [3.732, -3.683, 21.279], [-0.106, -0.357, 21.225], [1.703, -4.153, 22.496], [5.552, -7.523, 22.397]]}}, {"contact_face": "(211)", "contact_strains_percent": [4.5, -0.2], "area_angstrom2": 76.9, "formula": "Al48Cu24Si96", "electron_barrier_eV": 0.5, "hole_barrier_eV": 0.62, "interface_energy_J_per_m2": 0.97, "k_mesh": [4, 4, 1], "largest_force_eV_per_angstrom": 0.053, "relaxation_settled": true, "thickest_mixed_layer_angstrom": 0.0, "contact_atoms": 72, "contact_atoms_over_3.6_angstrom_from_the_semiconductors": 48, "structure_from_the_learned_potential": {"lattice_angstrom": [[-3.846, -6.662, 0.0], [7.693, -6.662, 0.0], [-0.157, -2.548, 39.043]], "species": ["Al", "Al", "Al", "Al", "Al", "Al", "Al", "Al", "Cu", "Cu", "Cu", "Cu", "Al", "Al", "Al", "Al", "Al", "Al", "Al", "Al", "Cu", "Cu", "Si", "Si", "Si", "Si", "Si", "Si", "Si", "Si", "Si", "Si", "Si", "Si", "Si", "Si", "Si", "Si", "Si", "Si", "Si", "Si", "Si", "Si", "Si", "Si", "Si", "Si", "Si", "Si", "Si", "Si", "Si", "Si", "Si", "Si", "Si", "Si", "Si", "Si", "Si", "Si", "Si", "Si", "Si", "Si", "Si", "Si", "Si", "Si", "Si", "Si", "Si", "Si", "Si", "Si", "Si", "Si", "Si", "Si", "Si", "Si", "Si", "Si", "Si", "Si", "Si", "Si", "Si", "Si", "Si", "Si", "Si", "Si", "Si", "Si", "Si", "Si", "Si", "Si", "Si", "Si", "Si", "Si", "Si", "Si", "Si", "Si", "Si", "Si", "Si", "Si", "Si", "Si", "Si", "Si", "Si", "Si", "Cu", "Cu", "Al", "Al", "Al", "Al", "Al", "Al", "Al", "Al", "Cu", "Cu", "Cu", "Cu", "Al", "Al", "Al", "Al", "Al", "Al", "Al", "Al", "Cu", "Cu", "Cu", "Cu", "Al", "Al", "Al", "Al", "Al", "Al", "Al", "Al", "Cu", "Cu", "Cu", "Cu", "Al", "Al", "Al", "Al", "Al", "Al", "Al", "Al", "Cu", "Cu", "Cu", "Cu"], "cartesian_positions_angstrom": [[4.001, -8.474, -16.41], [0.147, -5.105, -16.4], [4.642, -11.677, -16.172], [0.863, -8.334, -16.164], [5.912, -6.14, -16.084], [2.086, -2.766, -16.077], [2.849, -6.08, -15.713], [-1.021, -2.676, -15.672], [-1.312, -7.002, -15.524], [2.493, -10.323, -15.446], [0.773, -6.473, -14.344], [4.6, -9.851, -14.313], [4.332, -4.234, -14.041], [0.582, -0.94, -14.003], [-1.401, -5.086, -13.956], [2.45, -8.408, -13.885], [5.148, -7.395, -13.816], [1.244, -4.035, -13.816], [3.221, -11.903, -13.668], [-0.659, -8.475, -13.628], [2.924, -6.052, -13.149], [-0.967, -2.74, -13.124], [-1.93, -7.812, -11.497], [-0.007, -4.415, -11.485], [1.946, -7.756, -11.462], [3.83, -4.472, -11.465], [5.85, -7.75, -11.399], [3.832, -11.093, -11.412], [-0.014, -6.664, -10.687], [1.914, -9.997, -10.628], [5.764, -9.977, -10.62], [1.928, -3.337, -10.597], [3.88, -6.686, -10.591], [-3.796, -6.638, -10.575], [0.009, -6.648, -8.294], [1.908, -9.986, -8.261], [1.929, -3.332, -8.239], [-1.914, -3.328, -8.243], [3.854, -6.661, -8.226], [-3.82, -6.665, -8.228], [-0.0, -8.864, -7.468], [3.844, -8.888, -7.467], [1.927, -5.552, -7.463], [5.783, -5.546, -7.466], [-1.903, -5.548, -7.461], [0.008, -2.222, -7.455], [0.0, -2.221, -5.104], [5.77, -5.552, -5.104], [0.0, -8.883, -5.104], [-1.923, -5.552, -5.104], [3.846, -8.883, -5.104], [1.923, -5.552, -5.104], [-1.923, -7.773, -4.318], [3.846, -11.104, -4.318], [1.923, -7.773, -4.318], [0.0, -4.442, -4.318], [5.77, -7.773, -4.318], [3.846, -4.442, -4.318], [-1.923, -7.773, -1.963], [3.846, -11.104, -1.963], [1.923, -7.773, -1.963], [0.0, -4.442, -1.963], [5.77, -7.773, -1.963], [3.846, -4.442, -1.963], [0.0, -6.662, -1.178], [5.77, -9.993, -1.178], [3.846, -6.662, -1.178], [1.923, -3.331, -1.178], [0.0, 0.0, -1.178], [1.923, -9.993, -1.178], [0.0, -6.662, 1.178], [5.77, -9.993, 1.178], [3.846, -6.662, 1.178], [1.923, -3.331, 1.178], [0.0, 0.0, 1.178], [1.923, -9.993, 1.178], [1.923, -5.552, 1.963], [0.0, -2.221, 1.963], [5.77, -5.552, 1.963], [0.0, -8.883, 1.963], [-1.923, -5.552, 1.963], [3.846, -8.883, 1.963], [1.923, -5.552, 4.318], [0.0, -2.221, 4.318], [5.77, -5.552, 4.318], [0.0, -8.883, 4.318], [-1.923, -5.552, 4.318], [3.846, -8.883, 4.318], [3.846, -4.442, 5.104], [-1.923, -7.773, 5.104], [3.846, -11.104, 5.104], [1.923, -7.773, 5.104], [0.0, -4.442, 5.104], [5.77, -7.773, 5.104], [5.76, -7.77, 7.455], [3.824, -11.108, 7.461], [3.841, -4.442, 7.464], [-1.922, -7.77, 7.468], [-0.016, -4.446, 7.466], [1.922, -7.792, 7.469], [5.74, -9.99, 8.225], [1.913, -3.334, 8.229], [-0.01, -0.004, 8.242], [3.84, -6.662, 8.24], [0.013, -6.67, 8.26], [1.913, -10.009, 8.295], [5.715, -10.014, 10.572], [1.881, -3.31, 10.595], [3.837, -6.659, 10.6], [0.004, -0.017, 10.619], [0.006, -6.661, 10.626], [1.929, -9.994, 10.688], [-1.911, -5.558, 11.4], [-0.086, -2.243, 11.399], [1.934, -5.526, 11.466], [-0.031, -8.901, 11.462], [5.776, -5.582, 11.487], [3.845, -8.846, 11.498], [6.716, -7.274, 13.13], [2.818, -3.959, 13.154], [2.558, -8.193, 13.629], [-1.32, -4.776, 13.669], [4.511, -5.98, 13.815], [0.603, -2.618, 13.814], [-0.544, -8.263, 13.879], [3.315, -11.584, 13.94], [5.162, -9.077, 14.001], [1.418, -5.779, 14.041], [-2.703, -6.828, 14.329], [1.125, -10.205, 14.349], [-0.594, -6.354, 15.448], [3.209, -9.674, 15.522], [6.761, -7.34, 15.672], [2.896, -3.931, 15.714], [3.662, -7.248, 16.072], [-0.168, -3.874, 16.08], [1.039, -8.337, 16.154], [-2.744, -4.999, 16.166], [5.602, -4.913, 16.396], [1.742, -1.542, 16.412], [1.484, -5.844, 16.592], [5.31, -9.182, 16.634], [3.53, -5.36, 17.78], [-0.329, -2.015, 17.81], [-0.602, -6.319, 18.02], [3.226, -9.626, 18.059], [0.096, -9.551, 18.359], [3.954, -12.891, 18.34], [1.36, -3.998, 18.391], [5.198, -7.341, 18.417], [2.053, -7.224, 18.709], [-1.775, -3.921, 18.696], [5.613, -4.879, 18.923], [1.759, -1.526, 18.946], [3.827, -11.038, 20.099], [-0.025, -7.685, 20.12], [3.534, -5.338, 20.334], [-0.333, -1.982, 20.35], [4.234, -8.561, 20.643], [0.394, -5.218, 20.616], [1.65, -9.67, 20.672], [-2.21, -6.332, 20.694], [6.189, -6.245, 21.024], [2.36, -2.937, 20.983], [-1.778, -3.889, 21.237], [2.059, -7.205, 21.264], [0.276, -3.385, 22.411], [4.105, -6.717, 22.452]]}, "structure_relaxed_in_r2scan": {"lattice_angstrom": [[-3.846, -6.662, 0.0], [7.693, -6.662, 0.0], [-0.258, -2.5, 39.066]], "species": ["Al", "Al", "Al", "Al", "Al", "Al", "Al", "Al", "Cu", "Cu", "Cu", "Cu", "Al", "Al", "Al", "Al", "Al", "Al", "Al", "Al", "Cu", "Cu", "Si", "Si", "Si", "Si", "Si", "Si", "Si", "Si", "Si", "Si", "Si", "Si", "Si", "Si", "Si", "Si", "Si", "Si", "Si", "Si", "Si", "Si", "Si", "Si", "Si", "Si", "Si", "Si", "Si", "Si", "Si", "Si", "Si", "Si", "Si", "Si", "Si", "Si", "Si", "Si", "Si", "Si", "Si", "Si", "Si", "Si", "Si", "Si", "Si", "Si", "Si", "Si", "Si", "Si", "Si", "Si", "Si", "Si", "Si", "Si", "Si", "Si", "Si", "Si", "Si", "Si", "Si", "Si", "Si", "Si", "Si", "Si", "Si", "Si", "Si", "Si", "Si", "Si", "Si", "Si", "Si", "Si", "Si", "Si", "Si", "Si", "Si", "Si", "Si", "Si", "Si", "Si", "Si", "Si", "Si", "Si", "Cu", "Cu", "Al", "Al", "Al", "Al", "Al", "Al", "Al", "Al", "Cu", "Cu", "Cu", "Cu", "Al", "Al", "Al", "Al", "Al", "Al", "Al", "Al", "Cu", "Cu", "Cu", "Cu", "Al", "Al", "Al", "Al", "Al", "Al", "Al", "Al", "Cu", "Cu", "Cu", "Cu", "Al", "Al", "Al", "Al", "Al", "Al", "Al", "Al", "Cu", "Cu", "Cu", "Cu"], "cartesian_positions_angstrom": [[4.015, -8.456, -16.439], [0.173, -5.082, -16.412], [4.647, -11.699, -16.18], [0.877, -8.33, -16.169], [5.962, -6.182, -16.06], [2.131, -2.775, -16.057], [2.871, -6.083, -15.702], [-0.998, -2.659, -15.671], [-1.291, -6.991, -15.571], [2.508, -10.325, -15.462], [0.768, -6.467, -14.39], [4.604, -9.823, -14.375], [4.327, -4.214, -14.04], [0.569, -0.924, -14.056], [-1.444, -5.1, -13.979], [2.426, -8.388, -13.903], [5.095, -7.383, -13.826], [1.179, -4.053, -13.849], [3.26, -11.864, -13.65], [-0.65, -8.443, -13.643], [2.9, -6.035, -13.166], [-0.99, -2.741, -13.132], [-1.941, -7.822, -11.492], [-0.011, -4.392, -11.48], [1.928, -7.766, -11.459], [3.819, -4.483, -11.466], [5.796, -7.756, -11.401], [3.818, -11.131, -11.352], [-0.026, -6.657, -10.699], [1.896, -10.014, -10.622], [5.746, -9.993, -10.608], [1.932, -3.344, -10.594], [3.853, -6.688, -10.575], [-3.824, -6.681, -10.569], [-0.003, -6.642, -8.302], [1.903, -9.988, -8.256], [1.924, -3.333, -8.237], [-1.923, -3.327, -8.241], [3.843, -6.662, -8.22], [-3.833, -6.677, -8.224], [-0.006, -8.862, -7.471], [3.838, -8.888, -7.465], [1.916, -5.552, -7.463], [5.774, -5.552, -7.464], [-1.915, -5.549, -7.463], [0.002, -2.23, -7.451], [0.0, -2.221, -5.104], [5.77, -5.552, -5.104], [0.0, -8.883, -5.104], [-1.923, -5.552, -5.104], [3.846, -8.883, -5.104], [1.923, -5.552, -5.104], [-1.923, -7.773, -4.318], [3.846, -11.104, -4.318], [1.923, -7.773, -4.318], [0.0, -4.442, -4.318], [5.77, -7.773, -4.318], [3.846, -4.442, -4.318], [-1.923, -7.773, -1.963], [3.846, -11.104, -1.963], [1.923, -7.773, -1.963], [0.0, -4.442, -1.963], [5.77, -7.773, -1.963], [3.846, -4.442, -1.963], [0.0, -6.662, -1.178], [5.77, -9.993, -1.178], [3.846, -6.662, -1.178], [1.923, -3.331, -1.178], [0.0, 0.0, -1.178], [1.923, -9.993, -1.178], [0.0, -6.662, 1.178], [5.77, -9.993, 1.178], [3.846, -6.662, 1.178], [1.923, -3.331, 1.178], [0.0, 0.0, 1.178], [1.923, -9.993, 1.178], [1.923, -5.552, 1.963], [0.0, -2.221, 1.963], [5.77, -5.552, 1.963], [0.0, -8.883, 1.963], [-1.923, -5.552, 1.963], [3.846, -8.883, 1.963], [1.923, -5.552, 4.318], [0.0, -2.221, 4.318], [5.77, -5.552, 4.318], [0.0, -8.883, 4.318], [-1.923, -5.552, 4.318], [3.846, -8.883, 4.318], [3.846, -4.442, 5.104], [-1.923, -7.773, 5.104], [3.846, -11.104, 5.104], [1.923, -7.773, 5.104], [0.0, -4.442, 5.104], [5.77, -7.773, 5.104], [5.766, -7.767, 7.45], [3.835, -11.11, 7.463], [3.851, -4.444, 7.463], [-1.917, -7.771, 7.464], [-0.008, -4.444, 7.463], [1.926, -7.798, 7.47], [5.753, -9.983, 8.222], [1.923, -3.336, 8.219], [-0.002, -0.008, 8.239], [3.842, -6.665, 8.235], [0.017, -6.67, 8.252], [1.924, -10.018, 8.302], [5.741, -9.984, 10.565], [1.912, -3.314, 10.573], [3.834, -6.658, 10.592], [0.018, -0.008, 10.606], [0.021, -6.65, 10.617], [1.944, -10.007, 10.698], [-1.9, -5.533, 11.348], [-0.034, -2.247, 11.396], [1.945, -5.522, 11.46], [-0.01, -8.897, 11.454], [5.776, -5.61, 11.48], [3.86, -8.844, 11.489], [6.76, -7.277, 13.127], [2.866, -3.98, 13.163], [2.569, -8.233, 13.643], [-1.338, -4.816, 13.648], [4.582, -5.967, 13.843], [0.672, -2.634, 13.82], [-0.501, -8.292, 13.897], [3.365, -11.589, 13.977], [5.198, -9.09, 14.047], [1.438, -5.8, 14.032], [-2.679, -6.86, 14.372], [1.156, -10.216, 14.384], [-0.579, -6.36, 15.457], [3.222, -9.696, 15.563], [6.774, -7.366, 15.669], [2.906, -3.942, 15.698], [3.654, -7.259, 16.055], [-0.178, -3.851, 16.055], [1.051, -8.359, 16.163], [-2.718, -4.991, 16.176], [5.605, -4.941, 16.402], [1.763, -1.567, 16.43], [1.49, -5.849, 16.587], [5.323, -9.18, 16.653], [3.519, -5.367, 17.783], [-0.328, -2.024, 17.837], [-0.609, -6.309, 18.018], [3.211, -9.613, 18.062], [0.08, -9.54, 18.361], [3.939, -12.899, 18.344], [1.355, -3.996, 18.386], [5.193, -7.349, 18.415], [2.044, -7.214, 18.731], [-1.792, -3.912, 18.71], [5.594, -4.877, 18.926], [1.75, -1.518, 18.959], [3.792, -11.024, 20.1], [-0.051, -7.665, 20.131], [3.499, -5.328, 20.324], [-0.36, -1.967, 20.348], [4.187, -8.542, 20.669], [0.35, -5.189, 20.643], [1.618, -9.666, 20.701], [-2.239, -6.306, 20.718], [6.152, -6.234, 21.041], [2.331, -2.931, 20.996], [-1.828, -3.854, 21.222], [2.017, -7.172, 21.274], [0.208, -3.355, 22.405], [4.041, -6.686, 22.469]]}}, {"contact_face": "(101)", "contact_strains_percent": [4.2, -4.0], "area_angstrom2": 115.3, "formula": "Al80Cu40Si144", "electron_barrier_eV": 0.75, "hole_barrier_eV": 0.37, "interface_energy_J_per_m2": 0.87, "k_mesh": [4, 2, 1], "largest_force_eV_per_angstrom": 0.076, "relaxation_settled": true, "thickest_mixed_layer_angstrom": 0.0, "contact_atoms": 120, "contact_atoms_over_3.6_angstrom_from_the_semiconductors": 90, "structure_from_the_learned_potential": {"lattice_angstrom": [[-1.923, -9.993, 0.0], [11.539, 0.0, 0.0], [0.093, 1.6, 40.676]], "species": ["Al", "Al", "Al", "Al", "Al", "Cu", "Cu", "Cu", "Cu", "Cu", "Al", "Al", "Al", "Al", "Al", "Al", "Al", "Al", "Al", "Al", "Cu", "Cu", "Al", "Cu", "Cu", "Al", "Cu", "Al", "Al", "Al", "Si", "Si", "Si", "Si", "Si", "Si", "Si", "Si", "Si", "Si", "Si", "Si", "Si", "Si", "Si", "Si", "Si", "Si", "Si", "Si", "Si", "Si", "Si", "Si", "Si", "Si", "Si", "Si", "Si", "Si", "Si", "Si", "Si", "Si", "Si", "Si", "Si", "Si", "Si", "Si", "Si", "Si", "Si", "Si", "Si", "Si", "Si", "Si", "Si", "Si", "Si", "Si", "Si", "Si", "Si", "Si", "Si", "Si", "Si", "Si", "Si", "Si", "Si", "Si", "Si", "Si", "Si", "Si", "Si", "Si", "Si", "Si", "Si", "Si", "Si", "Si", "Si", "Si", "Si", "Si", "Si", "Si", "Si", "Si", "Si", "Si", "Si", "Si", "Si", "Si", "Si", "Si", "Si", "Si", "Si", "Si", "Si", "Si", "Si", "Si", "Si", "Si", "Si", "Si", "Si", "Si", "Si", "Si", "Si", "Si", "Si", "Si", "Si", "Si", "Si", "Si", "Si", "Si", "Si", "Si", "Si", "Si", "Si", "Si", "Si", "Si", "Si", "Si", "Si", "Si", "Si", "Si", "Si", "Si", "Si", "Si", "Si", "Si", "Si", "Si", "Si", "Si", "Si", "Si", "Al", "Al", "Al", "Cu", "Al", "Cu", "Cu", "Al", "Cu", "Cu", "Al", "Al", "Al", "Al", "Al", "Al", "Al", "Al", "Al", "Al", "Cu", "Cu", "Cu", "Cu", "Cu", "Al", "Al", "Al", "Al", "Al", "Al", "Al", "Al", "Al", "Al", "Cu", "Cu", "Cu", "Cu", "Cu", "Al", "Al", "Al", "Al", "Al", "Al", "Al", "Al", "Al", "Al", "Cu", "Cu", "Cu", "Cu", "Cu", "Al", "Al", "Al", "Al", "Al", "Al", "Al", "Al", "Al", "Al", "Cu", "Cu", "Cu", "Cu", "Cu", "Al", "Al", "Al", "Al", "Al", "Al", "Al", "Al", "Al", "Al", "Cu", "Cu", "Cu", "Cu", "Cu", "Al", "Al", "Al", "Al", "Al"], "cartesian_positions_angstrom": [[3.057, -5.241, -16.033], [0.032, -9.172, -16.024], [6.216, -1.087, -16.012], [7.39, -7.104, -15.918], [10.5, -3.1, -15.851], [5.322, -8.659, -15.664], [8.464, -4.666, -15.625], [1.045, -6.736, -15.63], [4.201, -2.71, -15.623], [-0.024, -0.659, -15.595], [9.167, -0.096, -15.298], [2.906, -8.365, -15.326], [1.731, -2.447, -15.231], [6.037, -4.302, -15.24], [10.213, -6.331, -15.195], [8.066, -2.565, -14.336], [3.778, -0.652, -14.293], [4.907, -6.609, -14.244], [0.753, -4.698, -14.098], [9.259, -8.504, -13.886], [1.436, -0.392, -13.709], [5.689, -2.128, -13.714], [3.682, -4.122, -13.702], [6.72, -8.124, -13.679], [2.524, -6.464, -13.666], [0.655, -8.163, -13.611], [9.928, -4.161, -13.565], [7.038, -0.062, -13.574], [7.879, -5.863, -13.519], [10.646, -1.614, -13.494], [-0.034, -4.453, -11.566], [5.753, -1.084, -11.523], [1.879, -1.027, -11.516], [5.859, -7.777, -11.511], [1.903, -7.686, -11.479], [9.586, -7.807, -11.437], [7.745, -4.508, -11.425], [9.676, -1.122, -11.298], [3.845, -4.374, -11.318], [3.898, -6.653, -10.706], [1.865, -3.264, -10.681], [1.913, -9.944, -10.681], [5.829, -3.308, -10.662], [-0.038, -6.64, -10.634], [7.703, 0.006, -10.626], [9.638, -3.364, -10.585], [-1.902, -9.969, -10.493], [7.716, -6.69, -10.505], [3.859, -6.674, -8.305], [1.907, -3.313, -8.297], [3.86, 0.009, -8.297], [5.792, -3.319, -8.275], [-0.0, -6.651, -8.264], [7.692, -0.01, -8.25], [9.622, -3.354, -8.224], [0.018, 0.009, -8.172], [7.691, -6.67, -8.178], [1.936, -5.543, -7.493], [3.849, -2.216, -7.492], [3.849, -8.882, -7.471], [5.759, -5.542, -7.469], [0.028, -8.87, -7.458], [7.704, -2.227, -7.457], [0.002, -2.228, -7.449], [7.69, -8.896, -7.442], [9.625, -5.564, -7.44], [3.846, -2.221, -5.104], [7.693, -2.221, -5.104], [3.846, -8.883, -5.104], [1.923, -5.552, -5.104], [0.0, -2.221, -5.104], [7.693, -8.883, -5.104], [5.77, -5.552, -5.104], [0.0, -8.883, -5.104], [9.616, -5.552, -5.104], [5.77, -1.11, -4.318], [9.616, -1.11, -4.318], [5.77, -7.773, -4.318], [3.846, -4.442, -4.318], [1.923, -1.11, -4.318], [9.616, -7.773, -4.318], [7.693, -4.442, -4.318], [1.923, -7.773, -4.318], [0.0, -4.442, -4.318], [5.77, -1.11, -1.963], [9.616, -1.11, -1.963], [5.77, -7.773, -1.963], [3.846, -4.442, -1.963], [1.923, -1.11, -1.963], [9.616, -7.773, -1.963], [7.693, -4.442, -1.963], [1.923, -7.773, -1.963], [0.0, -4.442, -1.963], [7.693, 0.0, -1.178], [0.0, 0.0, -1.178], [7.693, -6.662, -1.178], [5.77, -3.331, -1.178], [3.846, 0.0, -1.178], [0.0, -6.662, -1.178], [9.616, -3.331, -1.178], [3.846, -6.662, -1.178], [1.923, -3.331, -1.178], [7.693, 0.0, 1.178], [0.0, 0.0, 1.178], [7.693, -6.662, 1.178], [5.77, -3.331, 1.178], [3.846, 0.0, 1.178], [0.0, -6.662, 1.178], [9.616, -3.331, 1.178], [3.846, -6.662, 1.178], [1.923, -3.331, 1.178], [7.693, -8.883, 1.963], [0.0, -8.883, 1.963], [9.616, -5.552, 1.963], [7.693, -2.221, 1.963], [3.846, -8.883, 1.963], [1.923, -5.552, 1.963], [0.0, -2.221, 1.963], [5.77, -5.552, 1.963], [3.846, -2.221, 1.963], [7.693, -8.883, 4.318], [0.0, -8.883, 4.318], [9.616, -5.552, 4.318], [7.693, -2.221, 4.318], [3.846, -8.883, 4.318], [1.923, -5.552, 4.318], [0.0, -2.221, 4.318], [5.77, -5.552, 4.318], [3.846, -2.221, 4.318], [9.616, -7.773, 5.104], [1.923, -7.773, 5.104], [0.0, -4.442, 5.104], [9.616, -1.11, 5.104], [5.77, -7.773, 5.104], [3.846, -4.442, 5.104], [1.923, -1.11, 5.104], [7.693, -4.442, 5.104], [5.77, -1.11, 5.104], [-0.007, -4.429, 7.44], [1.926, -1.097, 7.441], [9.615, -7.767, 7.447], [1.912, -7.768, 7.457], [9.586, -1.127, 7.457], [3.858, -4.453, 7.468], [5.768, -1.114, 7.47], [5.77, -7.779, 7.491], [7.678, -4.454, 7.493], [11.517, -0.009, 8.165], [1.927, -3.322, 8.179], [-0.006, -6.639, 8.223], [1.925, -9.985, 8.245], [9.615, -3.346, 8.262], [3.825, -6.677, 8.272], [7.679, -0.01, 8.296], [7.71, -6.683, 8.297], [5.756, -3.321, 8.306], [11.507, -0.019, 10.485], [1.895, -3.296, 10.506], [-0.025, -6.633, 10.586], [3.833, -0.006, 10.617], [9.648, -3.353, 10.63], [3.786, -6.682, 10.656], [7.697, -0.05, 10.68], [7.746, -6.73, 10.679], [5.716, -3.342, 10.707], [-0.064, -8.876, 11.283], [5.769, -5.62, 11.319], [1.87, -5.48, 11.408], [0.022, -2.177, 11.42], [7.707, -2.309, 11.477], [3.757, -2.214, 11.509], [3.855, -8.906, 11.518], [7.729, -8.968, 11.519], [9.646, -5.542, 11.557], [-1.007, -8.42, 13.496], [1.831, -4.215, 13.551], [2.584, -9.976, 13.572], [-0.284, -5.869, 13.564], [8.983, -1.887, 13.601], [7.098, -3.58, 13.669], [2.917, -1.921, 13.69], [5.96, -5.929, 13.695], [8.198, -9.645, 13.7], [3.937, -7.925, 13.725], [0.383, -1.535, 13.868], [8.891, -5.335, 14.085], [4.722, -3.439, 14.271], [5.862, -9.385, 14.28], [1.563, -7.48, 14.351], [-0.569, -3.7, 15.191], [7.91, -7.584, 15.225], [3.597, -5.76, 15.254], [6.731, -1.67, 15.329], [0.462, -9.95, 15.3], [9.654, -9.381, 15.591], [5.438, -7.335, 15.622], [8.589, -3.308, 15.625], [1.169, -5.372, 15.639], [4.313, -1.378, 15.674], [-0.866, -6.935, 15.85], [2.239, -2.924, 15.936], [3.418, -8.954, 16.015], [9.598, -0.87, 16.013], [6.574, -4.798, 16.031], [9.026, -5.275, 17.192], [5.908, -9.254, 17.251], [4.74, -3.297, 17.251], [1.645, -7.279, 17.224], [0.536, -1.297, 17.222], [10.04, -2.861, 17.496], [6.946, -6.845, 17.484], [5.786, -0.895, 17.544], [2.698, -4.881, 17.497], [-0.403, -8.886, 17.476], [7.613, -2.531, 17.93], [4.514, -6.516, 17.883], [3.359, -0.533, 17.923], [0.276, -4.528, 17.888], [8.73, -8.509, 17.878], [-0.766, -6.8, 18.986], [9.639, -0.787, 19.023], [6.55, -4.797, 19.01], [3.478, -8.787, 18.992], [2.317, -2.806, 19.009], [-0.106, -2.461, 19.422], [8.359, -6.445, 19.407], [7.21, -0.447, 19.442], [4.116, -4.46, 19.421], [1.034, -8.46, 19.391], [9.386, -4.04, 19.688], [6.325, -8.026, 19.704], [5.154, -2.044, 19.724], [2.065, -6.041, 19.694], [0.91, -0.051, 19.693], [0.342, -4.401, 20.986], [8.822, -8.389, 20.983], [7.669, -2.399, 20.988], [4.581, -6.395, 20.959], [3.406, -0.414, 20.972], [1.367, -1.994, 21.274], [9.83, -5.978, 21.258], [8.693, 0.022, 21.29], [5.614, -3.978, 21.265], [2.519, -7.992, 21.241], [10.495, -1.635, 21.692], [7.413, -5.628, 21.674], [4.329, -9.641, 21.688], [3.182, -3.637, 21.67], [0.092, -7.646, 21.652], [2.117, -5.904, 22.748], [1.0, 0.077, 22.796], [9.454, -3.904, 22.794], [6.371, -7.901, 22.757], [5.218, -1.92, 22.797], [2.783, -1.591, 23.192], [-0.315, -5.578, 23.179], [8.206, -9.546, 23.201], [7.033, -3.557, 23.19], [3.944, -7.542, 23.138], [0.7, -3.165, 23.482], [9.182, -7.137, 23.456], [8.082, -1.158, 23.461], [4.989, -5.139, 23.435], [1.897, -9.179, 23.425]]}, "structure_relaxed_in_r2scan": {"lattice_angstrom": [[-1.923, -9.993, 0.0], [11.539, 0.0, 0.0], [-0.058, 1.464, 40.746]], "species": ["Al", "Al", "Al", "Al", "Al", "Cu", "Cu", "Cu", "Cu", "Cu", "Al", "Al", "Al", "Al", "Al", "Al", "Al", "Al", "Al", "Al", "Cu", "Cu", "Al", "Cu", "Cu", "Al", "Cu", "Al", "Al", "Al", "Si", "Si", "Si", "Si", "Si", "Si", "Si", "Si", "Si", "Si", "Si", "Si", "Si", "Si", "Si", "Si", "Si", "Si", "Si", "Si", "Si", "Si", "Si", "Si", "Si", "Si", "Si", "Si", "Si", "Si", "Si", "Si", "Si", "Si", "Si", "Si", "Si", "Si", "Si", "Si", "Si", "Si", "Si", "Si", "Si", "Si", "Si", "Si", "Si", "Si", "Si", "Si", "Si", "Si", "Si", "Si", "Si", "Si", "Si", "Si", "Si", "Si", "Si", "Si", "Si", "Si", "Si", "Si", "Si", "Si", "Si", "Si", "Si", "Si", "Si", "Si", "Si", "Si", "Si", "Si", "Si", "Si", "Si", "Si", "Si", "Si", "Si", "Si", "Si", "Si", "Si", "Si", "Si", "Si", "Si", "Si", "Si", "Si", "Si", "Si", "Si", "Si", "Si", "Si", "Si", "Si", "Si", "Si", "Si", "Si", "Si", "Si", "Si", "Si", "Si", "Si", "Si", "Si", "Si", "Si", "Si", "Si", "Si", "Si", "Si", "Si", "Si", "Si", "Si", "Si", "Si", "Si", "Si", "Si", "Si", "Si", "Si", "Si", "Si", "Si", "Si", "Si", "Si", "Si", "Al", "Al", "Al", "Cu", "Al", "Cu", "Cu", "Al", "Cu", "Cu", "Al", "Al", "Al", "Al", "Al", "Al", "Al", "Al", "Al", "Al", "Cu", "Cu", "Cu", "Cu", "Cu", "Al", "Al", "Al", "Al", "Al", "Al", "Al", "Al", "Al", "Al", "Cu", "Cu", "Cu", "Cu", "Cu", "Al", "Al", "Al", "Al", "Al", "Al", "Al", "Al", "Al", "Al", "Cu", "Cu", "Cu", "Cu", "Cu", "Al", "Al", "Al", "Al", "Al", "Al", "Al", "Al", "Al", "Al", "Cu", "Cu", "Cu", "Cu", "Cu", "Al", "Al", "Al", "Al", "Al", "Al", "Al", "Al", "Al", "Al", "Cu", "Cu", "Cu", "Cu", "Cu", "Al", "Al", "Al", "Al", "Al"], "cartesian_positions_angstrom": [[3.107, -5.205, -16.023], [0.055, -9.142, -16.004], [6.23, -1.074, -16.021], [7.431, -7.097, -15.929], [10.515, -3.082, -15.865], [5.337, -8.628, -15.694], [8.485, -4.639, -15.657], [1.083, -6.695, -15.662], [4.214, -2.691, -15.64], [-0.01, -0.626, -15.622], [9.144, -0.119, -15.355], [2.908, -8.383, -15.35], [1.724, -2.438, -15.239], [6.034, -4.305, -15.282], [10.199, -6.362, -15.255], [8.063, -2.546, -14.381], [3.764, -0.64, -14.32], [4.912, -6.588, -14.259], [0.765, -4.691, -14.088], [9.257, -8.47, -13.871], [1.426, -0.384, -13.697], [5.68, -2.118, -13.724], [3.657, -4.085, -13.678], [6.713, -8.13, -13.683], [2.529, -6.477, -13.68], [0.616, -8.109, -13.616], [9.926, -4.166, -13.592], [7.024, -0.052, -13.576], [7.762, -5.791, -13.561], [10.6, -1.555, -13.505], [-0.024, -4.474, -11.552], [5.738, -1.119, -11.503], [1.864, -1.042, -11.498], [5.852, -7.789, -11.499], [1.91, -7.705, -11.471], [9.574, -7.838, -11.401], [7.739, -4.527, -11.393], [9.659, -1.134, -11.281], [3.848, -4.387, -11.298], [3.894, -6.665, -10.689], [1.862, -3.278, -10.671], [1.9, -9.963, -10.675], [5.83, -3.333, -10.63], [-0.037, -6.665, -10.632], [7.689, -0.001, -10.621], [9.642, -3.378, -10.582], [-1.912, -9.996, -10.467], [7.709, -6.712, -10.497], [3.853, -6.68, -8.298], [1.904, -3.322, -8.292], [3.853, 0.004, -8.294], [5.792, -3.328, -8.258], [-0.007, -6.66, -8.264], [7.684, -0.018, -8.246], [9.625, -3.362, -8.226], [0.011, 0.0, -8.155], [7.691, -6.678, -8.172], [1.929, -5.55, -7.492], [3.845, -2.22, -7.493], [3.844, -8.888, -7.47], [5.757, -5.553, -7.467], [0.023, -8.876, -7.456], [7.705, -2.233, -7.457], [0.002, -2.235, -7.445], [7.681, -8.902, -7.441], [9.623, -5.568, -7.438], [3.846, -2.221, -5.104], [7.693, -2.221, -5.104], [3.846, -8.883, -5.104], [1.923, -5.552, -5.104], [0.0, -2.221, -5.104], [7.693, -8.883, -5.104], [5.77, -5.552, -5.104], [0.0, -8.883, -5.104], [9.616, -5.552, -5.104], [5.77, -1.11, -4.318], [9.616, -1.11, -4.318], [5.77, -7.773, -4.318], [3.846, -4.442, -4.318], [1.923, -1.11, -4.318], [9.616, -7.773, -4.318], [7.693, -4.442, -4.318], [1.923, -7.773, -4.318], [0.0, -4.442, -4.318], [5.77, -1.11, -1.963], [9.616, -1.11, -1.963], [5.77, -7.773, -1.963], [3.846, -4.442, -1.963], [1.923, -1.11, -1.963], [9.616, -7.773, -1.963], [7.693, -4.442, -1.963], [1.923, -7.773, -1.963], [0.0, -4.442, -1.963], [7.693, 0.0, -1.178], [0.0, 0.0, -1.178], [7.693, -6.662, -1.178], [5.77, -3.331, -1.178], [3.846, 0.0, -1.178], [0.0, -6.662, -1.178], [9.616, -3.331, -1.178], [3.846, -6.662, -1.178], [1.923, -3.331, -1.178], [7.693, 0.0, 1.178], [0.0, 0.0, 1.178], [7.693, -6.662, 1.178], [5.77, -3.331, 1.178], [3.846, 0.0, 1.178], [0.0, -6.662, 1.178], [9.616, -3.331, 1.178], [3.846, -6.662, 1.178], [1.923, -3.331, 1.178], [7.693, -8.883, 1.963], [0.0, -8.883, 1.963], [9.616, -5.552, 1.963], [7.693, -2.221, 1.963], [3.846, -8.883, 1.963], [1.923, -5.552, 1.963], [0.0, -2.221, 1.963], [5.77, -5.552, 1.963], [3.846, -2.221, 1.963], [7.693, -8.883, 4.318], [0.0, -8.883, 4.318], [9.616, -5.552, 4.318], [7.693, -2.221, 4.318], [3.846, -8.883, 4.318], [1.923, -5.552, 4.318], [0.0, -2.221, 4.318], [5.77, -5.552, 4.318], [3.846, -2.221, 4.318], [9.616, -7.773, 5.104], [1.923, -7.773, 5.104], [0.0, -4.442, 5.104], [9.616, -1.11, 5.104], [5.77, -7.773, 5.104], [3.846, -4.442, 5.104], [1.923, -1.11, 5.104], [7.693, -4.442, 5.104], [5.77, -1.11, 5.104], [-0.004, -4.426, 7.436], [1.937, -1.094, 7.44], [9.617, -7.759, 7.443], [1.913, -7.762, 7.455], [9.597, -1.117, 7.452], [3.862, -4.444, 7.466], [5.775, -1.108, 7.467], [5.771, -7.774, 7.491], [7.69, -4.445, 7.49], [11.531, -0.002, 8.152], [1.927, -3.319, 8.17], [-0.006, -6.632, 8.221], [1.936, -9.978, 8.24], [9.628, -3.333, 8.258], [3.825, -6.668, 8.259], [7.69, -0.007, 8.289], [7.713, -6.674, 8.284], [5.766, -3.315, 8.292], [11.533, 0.001, 10.462], [1.911, -3.287, 10.493], [-0.025, -6.618, 10.575], [3.858, -0.004, 10.61], [9.662, -3.329, 10.624], [3.787, -6.665, 10.633], [7.726, -0.036, 10.668], [7.754, -6.717, 10.66], [5.73, -3.331, 10.679], [-0.033, -8.864, 11.262], [5.771, -5.608, 11.29], [1.876, -5.471, 11.396], [0.051, -2.154, 11.398], [7.715, -2.294, 11.465], [3.773, -2.21, 11.483], [3.888, -8.885, 11.491], [7.759, -8.95, 11.491], [9.642, -5.52, 11.536], [-0.923, -8.428, 13.494], [1.922, -4.199, 13.559], [2.644, -9.939, 13.569], [-0.226, -5.827, 13.567], [9.047, -1.881, 13.587], [7.144, -3.521, 13.668], [2.961, -1.87, 13.673], [6.008, -5.9, 13.664], [8.247, -9.613, 13.68], [3.994, -7.874, 13.711], [0.416, -1.529, 13.862], [8.923, -5.302, 14.065], [4.764, -3.41, 14.26], [5.915, -9.351, 14.304], [1.614, -7.451, 14.378], [-0.517, -3.647, 15.227], [7.962, -7.552, 15.209], [3.648, -5.7, 15.265], [6.774, -1.614, 15.325], [0.524, -9.895, 15.328], [9.694, -9.354, 15.6], [5.481, -7.296, 15.623], [8.611, -3.287, 15.637], [1.212, -5.345, 15.65], [4.355, -1.352, 15.676], [-0.824, -6.897, 15.845], [2.261, -2.889, 15.922], [3.464, -8.909, 16.003], [9.639, -0.849, 15.97], [6.596, -4.779, 15.998], [9.026, -5.257, 17.206], [5.939, -9.277, 17.229], [4.766, -3.298, 17.242], [1.672, -7.275, 17.226], [0.54, -1.288, 17.21], [10.048, -2.842, 17.5], [6.966, -6.828, 17.476], [5.804, -0.866, 17.55], [2.72, -4.855, 17.506], [-0.383, -8.862, 17.488], [7.614, -2.533, 17.923], [4.515, -6.535, 17.881], [3.356, -0.557, 17.917], [0.28, -4.534, 17.884], [8.75, -8.51, 17.874], [-0.767, -6.791, 19.03], [9.641, -0.787, 19.08], [6.556, -4.779, 19.057], [3.481, -8.783, 19.034], [2.324, -2.804, 19.054], [-0.113, -2.48, 19.429], [8.342, -6.467, 19.418], [7.208, -0.463, 19.45], [4.111, -4.48, 19.429], [1.03, -8.486, 19.394], [9.38, -4.028, 19.721], [6.295, -8.015, 19.709], [5.149, -2.046, 19.736], [2.052, -6.041, 19.71], [0.9, -0.048, 19.712], [0.296, -4.452, 20.992], [8.776, -8.432, 21.001], [7.626, -2.439, 21.01], [4.53, -6.436, 20.982], [3.382, -0.467, 21.005], [1.332, -2.012, 21.295], [9.786, -5.998, 21.283], [8.641, 0.006, 21.32], [5.564, -4.0, 21.291], [2.466, -8.017, 21.264], [10.441, -1.689, 21.677], [7.353, -5.675, 21.657], [4.269, -9.694, 21.678], [3.119, -3.7, 21.658], [0.033, -7.69, 21.626], [2.058, -5.946, 22.796], [0.921, 0.036, 22.84], [9.395, -3.94, 22.841], [6.315, -7.919, 22.802], [5.159, -1.946, 22.847], [2.697, -1.663, 23.239], [-0.387, -5.653, 23.213], [8.123, -9.624, 23.225], [6.949, -3.64, 23.217], [3.86, -7.628, 23.168], [0.64, -3.233, 23.509], [9.115, -7.201, 23.507], [7.994, -1.216, 23.501], [4.902, -5.193, 23.483], [1.801, -9.209, 23.486]]}}, {"contact_face": "(101)", "contact_strains_percent": [4.2, -4.0], "area_angstrom2": 115.3, "formula": "Al80Cu40Si144", "electron_barrier_eV": 0.73, "hole_barrier_eV": 0.39, "interface_energy_J_per_m2": 0.86, "k_mesh": [4, 2, 1], "largest_force_eV_per_angstrom": 0.056, "relaxation_settled": true, "thickest_mixed_layer_angstrom": 0.0, "contact_atoms": 120, "contact_atoms_over_3.6_angstrom_from_the_semiconductors": 90, "structure_from_the_learned_potential": {"lattice_angstrom": [[-1.923, -9.993, 0.0], [11.539, 0.0, 0.0], [-1.101, 2.665, 40.656]], "species": ["Al", "Al", "Al", "Al", "Al", "Cu", "Cu", "Cu", "Cu", "Cu", "Al", "Al", "Al", "Al", "Al", "Al", "Al", "Al", "Al", "Al", "Cu", "Cu", "Cu", "Cu", "Cu", "Al", "Al", "Al", "Al", "Al", "Si", "Si", "Si", "Si", "Si", "Si", "Si", "Si", "Si", "Si", "Si", "Si", "Si", "Si", "Si", "Si", "Si", "Si", "Si", "Si", "Si", "Si", "Si", "Si", "Si", "Si", "Si", "Si", "Si", "Si", "Si", "Si", "Si", "Si", "Si", "Si", "Si", "Si", "Si", "Si", "Si", "Si", "Si", "Si", "Si", "Si", "Si", "Si", "Si", "Si", "Si", "Si", "Si", "Si", "Si", "Si", "Si", "Si", "Si", "Si", "Si", "Si", "Si", "Si", "Si", "Si", "Si", "Si", "Si", "Si", "Si", "Si", "Si", "Si", "Si", "Si", "Si", "Si", "Si", "Si", "Si", "Si", "Si", "Si", "Si", "Si", "Si", "Si", "Si", "Si", "Si", "Si", "Si", "Si", "Si", "Si", "Si", "Si", "Si", "Si", "Si", "Si", "Si", "Si", "Si", "Si", "Si", "Si", "Si", "Si", "Si", "Si", "Si", "Si", "Si", "Si", "Si", "Si", "Si", "Si", "Si", "Si", "Si", "Si", "Si", "Si", "Si", "Si", "Si", "Si", "Si", "Si", "Si", "Si", "Si", "Si", "Si", "Si", "Si", "Si", "Si", "Si", "Si", "Si", "Al", "Al", "Al", "Cu", "Al", "Al", "Cu", "Cu", "Cu", "Cu", "Al", "Al", "Al", "Al", "Al", "Al", "Al", "Al", "Al", "Al", "Cu", "Cu", "Cu", "Cu", "Cu", "Al", "Al", "Al", "Al", "Al", "Al", "Al", "Al", "Al", "Al", "Cu", "Cu", "Cu", "Cu", "Cu", "Al", "Al", "Al", "Al", "Al", "Al", "Al", "Al", "Al", "Al", "Cu", "Cu", "Cu", "Cu", "Cu", "Al", "Al", "Al", "Al", "Al", "Al", "Al", "Al", "Al", "Al", "Cu", "Cu", "Cu", "Cu", "Cu", "Al", "Al", "Al", "Al", "Al", "Al", "Al", "Al", "Al", "Al", "Cu", "Cu", "Cu", "Cu", "Cu", "Al", "Al", "Al", "Al", "Al"], "cartesian_positions_angstrom": [[9.704, -7.706, -16.023], [8.508, -1.692, -16.029], [1.311, -3.609, -15.958], [5.415, -5.676, -15.903], [2.38, -9.721, -15.853], [7.483, -4.15, -15.722], [10.577, -0.179, -15.68], [4.355, -8.151, -15.577], [0.186, -6.114, -15.58], [3.298, -2.114, -15.559], [6.722, -8.712, -15.308], [1.485, -0.386, -15.292], [9.878, -4.528, -15.276], [5.68, -2.573, -15.216], [2.647, -6.358, -15.176], [7.858, -6.279, -14.408], [10.973, -2.202, -14.254], [0.603, -8.14, -14.165], [6.631, -0.316, -13.984], [3.649, -4.163, -13.962], [9.106, -0.697, -13.741], [10.183, -6.682, -13.703], [2.909, -8.475, -13.642], [1.809, -2.311, -13.632], [6.152, -4.636, -13.65], [0.597, -4.669, -13.635], [8.919, -8.825, -13.646], [8.094, -2.964, -13.618], [5.263, -7.091, -13.565], [3.888, -0.891, -13.409], [2.015, -7.859, -11.523], [7.618, -4.394, -11.523], [9.633, -1.083, -11.516], [5.738, -1.089, -11.507], [1.965, -1.172, -11.502], [3.861, -4.44, -11.452], [9.634, -7.717, -11.48], [5.766, -7.741, -11.297], [0.046, -4.49, -11.294], [0.048, 0.006, -10.692], [9.61, -3.328, -10.679], [0.088, -6.738, -10.643], [7.695, -0.004, -10.643], [7.713, -6.618, -10.631], [5.748, -3.294, -10.614], [3.829, -6.641, -10.563], [1.963, -3.337, -10.545], [3.851, -0.018, -10.548], [0.012, 0.002, -8.3], [9.616, -3.329, -8.292], [0.017, -6.697, -8.265], [7.692, -0.001, -8.268], [7.713, -6.637, -8.263], [5.777, -3.318, -8.25], [3.835, -6.646, -8.218], [3.846, -0.01, -8.205], [1.934, -3.326, -8.203], [7.702, -8.875, -7.489], [9.64, -5.548, -7.475], [-0.004, -2.213, -7.475], [7.702, -2.218, -7.465], [5.778, -5.544, -7.466], [3.854, -8.879, -7.46], [-0.004, -8.898, -7.452], [1.913, -5.553, -7.448], [3.86, -2.228, -7.439], [3.846, -2.221, -5.104], [7.693, -2.221, -5.104], [3.846, -8.883, -5.104], [1.923, -5.552, -5.104], [0.0, -2.221, -5.104], [7.693, -8.883, -5.104], [5.77, -5.552, -5.104], [0.0, -8.883, -5.104], [9.616, -5.552, -5.104], [5.77, -1.11, -4.318], [9.616, -1.11, -4.318], [5.77, -7.773, -4.318], [3.846, -4.442, -4.318], [1.923, -1.11, -4.318], [9.616, -7.773, -4.318], [7.693, -4.442, -4.318], [1.923, -7.773, -4.318], [0.0, -4.442, -4.318], [5.77, -1.11, -1.963], [9.616, -1.11, -1.963], [5.77, -7.773, -1.963], [3.846, -4.442, -1.963], [1.923, -1.11, -1.963], [9.616, -7.773, -1.963], [7.693, -4.442, -1.963], [1.923, -7.773, -1.963], [0.0, -4.442, -1.963], [7.693, 0.0, -1.178], [0.0, 0.0, -1.178], [7.693, -6.662, -1.178], [5.77, -3.331, -1.178], [3.846, 0.0, -1.178], [0.0, -6.662, -1.178], [9.616, -3.331, -1.178], [3.846, -6.662, -1.178], [1.923, -3.331, -1.178], [7.693, 0.0, 1.178], [0.0, 0.0, 1.178], [7.693, -6.662, 1.178], [5.77, -3.331, 1.178], [3.846, 0.0, 1.178], [0.0, -6.662, 1.178], [9.616, -3.331, 1.178], [3.846, -6.662, 1.178], [1.923, -3.331, 1.178], [7.693, -8.883, 1.963], [0.0, -8.883, 1.963], [9.616, -5.552, 1.963], [7.693, -2.221, 1.963], [3.846, -8.883, 1.963], [1.923, -5.552, 1.963], [0.0, -2.221, 1.963], [5.77, -5.552, 1.963], [3.846, -2.221, 1.963], [7.693, -8.883, 4.318], [0.0, -8.883, 4.318], [9.616, -5.552, 4.318], [7.693, -2.221, 4.318], [3.846, -8.883, 4.318], [1.923, -5.552, 4.318], [0.0, -2.221, 4.318], [5.77, -5.552, 4.318], [3.846, -2.221, 4.318], [9.616, -7.773, 5.104], [1.923, -7.773, 5.104], [0.0, -4.442, 5.104], [9.616, -1.11, 5.104], [5.77, -7.773, 5.104], [3.846, -4.442, 5.104], [1.923, -1.11, 5.104], [7.693, -4.442, 5.104], [5.77, -1.11, 5.104], [5.758, -1.106, 7.437], [5.782, -7.775, 7.447], [7.699, -4.429, 7.45], [3.839, -4.448, 7.46], [1.915, -7.783, 7.465], [1.916, -1.114, 7.465], [9.592, -7.778, 7.475], [9.62, -1.12, 7.475], [-0.008, -4.451, 7.49], [5.77, -3.323, 8.199], [7.681, -0.007, 8.205], [3.859, -6.682, 8.215], [3.842, -0.014, 8.248], [-0.02, -6.69, 8.262], [7.676, -6.628, 8.262], [1.925, -3.33, 8.268], [0.001, -0.004, 8.288], [9.604, -3.334, 8.298], [5.764, -3.313, 10.541], [5.724, -9.982, 10.547], [3.857, -6.681, 10.558], [-0.021, -6.705, 10.629], [3.867, -0.035, 10.613], [7.601, -6.587, 10.64], [1.922, -3.326, 10.643], [0.004, -0.003, 10.674], [9.566, -3.335, 10.69], [7.647, -8.834, 11.285], [1.924, -5.581, 11.295], [9.595, -5.607, 11.473], [3.824, -8.878, 11.457], [7.648, -2.159, 11.494], [-0.019, -2.246, 11.513], [3.879, -2.241, 11.504], [0.07, -8.93, 11.518], [5.674, -5.465, 11.512], [5.735, -2.451, 13.402], [2.46, -6.258, 13.549], [1.552, -0.392, 13.605], [1.565, -8.712, 13.634], [10.331, -4.524, 13.638], [7.102, -8.67, 13.626], [7.816, -1.039, 13.63], [4.798, -4.865, 13.636], [9.059, -6.663, 13.697], [0.52, -2.656, 13.731], [4.063, -9.181, 13.967], [2.998, -3.034, 13.989], [7.103, -5.202, 14.173], [10.195, -1.152, 14.238], [-0.15, -7.075, 14.387], [5.059, -6.98, 15.173], [3.951, -0.778, 15.212], [9.367, -8.823, 15.262], [8.145, -2.962, 15.288], [0.98, -4.64, 15.298], [6.33, -1.238, 15.556], [7.519, -7.236, 15.573], [3.348, -5.19, 15.568], [10.589, -3.175, 15.669], [0.224, -9.193, 15.709], [5.325, -3.622, 15.85], [2.288, -7.664, 15.894], [6.395, -9.734, 15.951], [1.115, -1.657, 16.018], [9.542, -5.639, 16.015], [7.037, -5.275, 17.177], [10.12, -1.257, 17.232], [-0.222, -7.266, 17.256], [2.87, -3.297, 17.212], [3.965, -9.295, 17.179], [6.025, -7.713, 17.443], [9.113, -3.682, 17.518], [-1.282, -9.676, 17.52], [1.84, -5.675, 17.472], [4.883, -1.697, 17.461], [8.448, -8.025, 17.876], [0.004, -4.036, 17.911], [3.084, -0.039, 17.916], [4.248, -6.052, 17.848], [7.295, -2.038, 17.891], [5.264, -3.774, 18.982], [6.419, -9.761, 18.986], [9.5, -5.768, 18.988], [1.038, -1.767, 19.006], [2.2, -7.747, 18.992], [4.615, -8.109, 19.383], [7.685, -4.122, 19.4], [10.77, -0.104, 19.408], [0.401, -6.091, 19.401], [3.469, -2.109, 19.396], [6.651, -6.524, 19.658], [9.756, -2.534, 19.706], [-0.63, -8.518, 19.716], [2.448, -4.51, 19.689], [5.507, -0.513, 19.669], [4.155, -6.169, 20.962], [7.235, -2.161, 20.932], [8.39, -8.146, 20.944], [-0.047, -4.157, 20.994], [3.018, -0.173, 20.984], [3.134, -8.572, 21.253], [6.202, -4.591, 21.246], [9.298, -0.584, 21.237], [-1.082, -6.56, 21.248], [1.988, -2.572, 21.266], [5.565, -8.918, 21.641], [8.643, -4.916, 21.662], [0.186, -0.921, 21.664], [1.34, -6.908, 21.671], [4.403, -2.937, 21.66], [2.355, -4.631, 22.804], [5.442, -0.652, 22.732], [6.599, -6.651, 22.735], [9.696, -2.659, 22.77], [-0.691, -8.645, 22.765], [1.721, -8.986, 23.19], [4.764, -5.008, 23.176], [7.887, -1.006, 23.125], [9.029, -7.001, 23.13], [0.578, -2.968, 23.206], [3.729, -7.379, 23.438], [6.824, -3.412, 23.389], [8.021, -9.423, 23.415], [-0.433, -5.407, 23.474], [2.637, -1.384, 23.474]]}, "structure_relaxed_in_r2scan": {"lattice_angstrom": [[-1.923, -9.993, 0.0], [11.539, 0.0, 0.0], [-1.007, 2.812, 40.718]], "species": ["Al", "Al", "Al", "Al", "Al", "Cu", "Cu", "Cu", "Cu", "Cu", "Al", "Al", "Al", "Al", "Al", "Al", "Al", "Al", "Al", "Al", "Cu", "Cu", "Cu", "Cu", "Cu", "Al", "Al", "Al", "Al", "Al", "Si", "Si", "Si", "Si", "Si", "Si", "Si", "Si", "Si", "Si", "Si", "Si", "Si", "Si", "Si", "Si", "Si", "Si", "Si", "Si", "Si", "Si", "Si", "Si", "Si", "Si", "Si", "Si", "Si", "Si", "Si", "Si", "Si", "Si", "Si", "Si", "Si", "Si", "Si", "Si", "Si", "Si", "Si", "Si", "Si", "Si", "Si", "Si", "Si", "Si", "Si", "Si", "Si", "Si", "Si", "Si", "Si", "Si", "Si", "Si", "Si", "Si", "Si", "Si", "Si", "Si", "Si", "Si", "Si", "Si", "Si", "Si", "Si", "Si", "Si", "Si", "Si", "Si", "Si", "Si", "Si", "Si", "Si", "Si", "Si", "Si", "Si", "Si", "Si", "Si", "Si", "Si", "Si", "Si", "Si", "Si", "Si", "Si", "Si", "Si", "Si", "Si", "Si", "Si", "Si", "Si", "Si", "Si", "Si", "Si", "Si", "Si", "Si", "Si", "Si", "Si", "Si", "Si", "Si", "Si", "Si", "Si", "Si", "Si", "Si", "Si", "Si", "Si", "Si", "Si", "Si", "Si", "Si", "Si", "Si", "Si", "Si", "Si", "Si", "Si", "Si", "Si", "Si", "Si", "Al", "Al", "Al", "Cu", "Al", "Al", "Cu", "Cu", "Cu", "Cu", "Al", "Al", "Al", "Al", "Al", "Al", "Al", "Al", "Al", "Al", "Cu", "Cu", "Cu", "Cu", "Cu", "Al", "Al", "Al", "Al", "Al", "Al", "Al", "Al", "Al", "Al", "Cu", "Cu", "Cu", "Cu", "Cu", "Al", "Al", "Al", "Al", "Al", "Al", "Al", "Al", "Al", "Al", "Cu", "Cu", "Cu", "Cu", "Cu", "Al", "Al", "Al", "Al", "Al", "Al", "Al", "Al", "Al", "Al", "Cu", "Cu", "Cu", "Cu", "Cu", "Al", "Al", "Al", "Al", "Al", "Al", "Al", "Al", "Al", "Al", "Cu", "Cu", "Cu", "Cu", "Cu", "Al", "Al", "Al", "Al", "Al"], "cartesian_positions_angstrom": [[9.717, -7.726, -16.028], [8.488, -1.713, -16.03], [1.308, -3.648, -15.944], [5.429, -5.684, -15.909], [2.395, -9.742, -15.843], [7.491, -4.176, -15.755], [10.567, -0.208, -15.708], [4.372, -8.175, -15.595], [0.196, -6.133, -15.583], [3.294, -2.147, -15.585], [6.767, -8.681, -15.329], [1.498, -0.388, -15.312], [9.893, -4.53, -15.298], [5.709, -2.564, -15.252], [2.678, -6.349, -15.205], [7.871, -6.302, -14.446], [10.992, -2.224, -14.291], [0.619, -8.156, -14.19], [6.646, -0.318, -14.025], [3.669, -4.164, -13.949], [9.137, -0.692, -13.734], [10.196, -6.686, -13.714], [2.926, -8.448, -13.653], [1.825, -2.278, -13.64], [6.198, -4.632, -13.663], [0.612, -4.671, -13.614], [8.981, -8.865, -13.642], [8.131, -2.971, -13.637], [5.289, -7.093, -13.571], [3.924, -0.918, -13.407], [2.012, -7.849, -11.514], [7.592, -4.401, -11.518], [9.618, -1.062, -11.489], [5.728, -1.091, -11.468], [1.937, -1.175, -11.491], [3.829, -4.416, -11.43], [9.633, -7.707, -11.464], [5.769, -7.732, -11.29], [0.024, -4.473, -11.277], [0.03, 0.009, -10.672], [9.585, -3.309, -10.676], [0.088, -6.727, -10.633], [7.681, 0.01, -10.622], [7.712, -6.612, -10.617], [5.732, -3.295, -10.598], [3.828, -6.631, -10.568], [1.94, -3.328, -10.517], [3.825, -0.009, -10.558], [0.009, 0.008, -8.288], [9.606, -3.326, -8.29], [0.015, -6.697, -8.26], [7.683, 0.006, -8.257], [7.71, -6.633, -8.256], [5.765, -3.314, -8.242], [3.83, -6.635, -8.223], [3.839, -0.005, -8.211], [1.923, -3.323, -8.188], [7.697, -8.872, -7.488], [9.638, -5.546, -7.476], [-0.015, -2.209, -7.473], [7.694, -2.214, -7.464], [5.774, -5.539, -7.465], [3.844, -8.869, -7.462], [-0.007, -8.894, -7.448], [1.908, -5.552, -7.445], [3.85, -2.22, -7.438], [3.846, -2.221, -5.104], [7.693, -2.221, -5.104], [3.846, -8.883, -5.104], [1.923, -5.552, -5.104], [0.0, -2.221, -5.104], [7.693, -8.883, -5.104], [5.77, -5.552, -5.104], [0.0, -8.883, -5.104], [9.616, -5.552, -5.104], [5.77, -1.11, -4.318], [9.616, -1.11, -4.318], [5.77, -7.773, -4.318], [3.846, -4.442, -4.318], [1.923, -1.11, -4.318], [9.616, -7.773, -4.318], [7.693, -4.442, -4.318], [1.923, -7.773, -4.318], [0.0, -4.442, -4.318], [5.77, -1.11, -1.963], [9.616, -1.11, -1.963], [5.77, -7.773, -1.963], [3.846, -4.442, -1.963], [1.923, -1.11, -1.963], [9.616, -7.773, -1.963], [7.693, -4.442, -1.963], [1.923, -7.773, -1.963], [0.0, -4.442, -1.963], [7.693, 0.0, -1.178], [0.0, 0.0, -1.178], [7.693, -6.662, -1.178], [5.77, -3.331, -1.178], [3.846, 0.0, -1.178], [0.0, -6.662, -1.178], [9.616, -3.331, -1.178], [3.846, -6.662, -1.178], [1.923, -3.331, -1.178], [7.693, 0.0, 1.178], [0.0, 0.0, 1.178], [7.693, -6.662, 1.178], [5.77, -3.331, 1.178], [3.846, 0.0, 1.178], [0.0, -6.662, 1.178], [9.616, -3.331, 1.178], [3.846, -6.662, 1.178], [1.923, -3.331, 1.178], [7.693, -8.883, 1.963], [0.0, -8.883, 1.963], [9.616, -5.552, 1.963], [7.693, -2.221, 1.963], [3.846, -8.883, 1.963], [1.923, -5.552, 1.963], [0.0, -2.221, 1.963], [5.77, -5.552, 1.963], [3.846, -2.221, 1.963], [7.693, -8.883, 4.318], [0.0, -8.883, 4.318], [9.616, -5.552, 4.318], [7.693, -2.221, 4.318], [3.846, -8.883, 4.318], [1.923, -5.552, 4.318], [0.0, -2.221, 4.318], [5.77, -5.552, 4.318], [3.846, -2.221, 4.318], [9.616, -7.773, 5.104], [1.923, -7.773, 5.104], [0.0, -4.442, 5.104], [9.616, -1.11, 5.104], [5.77, -7.773, 5.104], [3.846, -4.442, 5.104], [1.923, -1.11, 5.104], [7.693, -4.442, 5.104], [5.77, -1.11, 5.104], [5.766, -1.114, 7.435], [5.784, -7.776, 7.442], [7.701, -4.435, 7.445], [3.85, -4.459, 7.46], [1.92, -7.788, 7.461], [1.922, -1.121, 7.463], [9.596, -7.78, 7.474], [9.634, -1.124, 7.47], [-0.003, -4.453, 7.485], [5.779, -3.33, 8.203], [7.695, -0.012, 8.181], [3.864, -6.692, 8.219], [3.851, -0.019, 8.234], [-0.014, -6.692, 8.248], [7.678, -6.632, 8.257], [1.935, -3.341, 8.257], [0.012, -0.007, 8.288], [9.607, -3.34, 8.279], [5.793, -3.326, 10.547], [5.754, -10.002, 10.506], [3.864, -6.7, 10.562], [-0.018, -6.716, 10.604], [3.884, -0.038, 10.586], [7.603, -6.604, 10.63], [1.938, -3.345, 10.622], [0.033, -0.028, 10.673], [9.586, -3.341, 10.657], [7.67, -8.858, 11.27], [1.924, -5.6, 11.283], [9.6, -5.619, 11.439], [3.865, -8.917, 11.422], [7.679, -2.162, 11.479], [-0.003, -2.276, 11.48], [3.891, -2.241, 11.451], [0.102, -8.927, 11.511], [5.679, -5.479, 11.505], [5.648, -2.443, 13.389], [2.39, -6.293, 13.55], [1.472, -0.42, 13.612], [1.475, -8.748, 13.639], [10.236, -4.526, 13.628], [7.05, -8.718, 13.599], [7.769, -1.104, 13.632], [4.746, -4.917, 13.639], [9.014, -6.708, 13.686], [0.464, -2.695, 13.717], [4.01, -9.212, 13.936], [2.948, -3.07, 14.033], [7.054, -5.235, 14.171], [10.143, -1.17, 14.272], [-0.198, -7.088, 14.419], [5.0, -7.027, 15.178], [3.892, -0.813, 15.229], [9.32, -8.857, 15.268], [8.097, -3.009, 15.28], [0.907, -4.706, 15.303], [6.296, -1.258, 15.57], [7.471, -7.265, 15.563], [3.296, -5.224, 15.576], [10.561, -3.198, 15.684], [0.174, -9.22, 15.732], [5.278, -3.655, 15.818], [2.242, -7.715, 15.884], [6.359, -9.755, 15.924], [1.108, -1.692, 16.002], [9.486, -5.678, 15.998], [7.014, -5.278, 17.171], [10.098, -1.25, 17.227], [-0.258, -7.269, 17.261], [2.849, -3.314, 17.2], [3.957, -9.293, 17.166], [6.008, -7.724, 17.45], [9.083, -3.706, 17.512], [-1.309, -9.702, 17.529], [1.806, -5.704, 17.48], [4.866, -1.718, 17.464], [8.441, -8.017, 17.868], [-0.002, -4.02, 17.91], [3.086, -0.015, 17.913], [4.222, -6.043, 17.833], [7.286, -2.031, 17.882], [5.241, -3.789, 19.039], [6.406, -9.765, 19.033], [9.491, -5.771, 19.02], [1.024, -1.77, 19.047], [2.194, -7.742, 19.046], [4.617, -8.084, 19.392], [7.684, -4.104, 19.412], [10.772, -0.084, 19.422], [0.395, -6.065, 19.414], [3.465, -2.084, 19.398], [6.659, -6.539, 19.679], [9.746, -2.526, 19.704], [-0.629, -8.507, 19.73], [2.452, -4.52, 19.7], [5.508, -0.514, 19.689], [4.181, -6.115, 20.985], [7.265, -2.127, 20.954], [8.429, -8.107, 20.981], [-0.026, -4.096, 21.004], [3.049, -0.127, 20.996], [3.169, -8.553, 21.286], [6.24, -4.57, 21.269], [9.327, -0.556, 21.261], [-1.049, -6.53, 21.272], [2.016, -2.551, 21.291], [5.611, -8.862, 21.631], [8.684, -4.86, 21.661], [0.23, -0.866, 21.647], [1.394, -6.846, 21.64], [4.439, -2.893, 21.634], [2.411, -4.591, 22.857], [5.47, -0.625, 22.778], [6.634, -6.614, 22.779], [9.734, -2.614, 22.821], [-0.651, -8.603, 22.809], [1.775, -8.901, 23.226], [4.833, -4.916, 23.205], [7.95, -0.916, 23.154], [9.098, -6.91, 23.173], [0.632, -2.895, 23.237], [3.792, -7.305, 23.491], [6.892, -3.346, 23.427], [8.082, -9.368, 23.463], [-0.373, -5.342, 23.516], [2.681, -1.325, 23.525]]}}], "run_times": ["structure search with the learned potential PET-MAD, 8 runs (168 to 264 atoms): 792 to 1,425 s each on 16 vCPUs (AMD EPYC, Intel Xeon).", "r²SCAN relaxation in our DFT code, 4 runs (168 to 264 atoms): 168 to 430 s each on 16 vCPUs (Intel Xeon).", "r²SCAN single point in our DFT code (168 atoms): 655 s on 16 vCPUs (AMD EPYC).", "r²SCAN single point in our DFT code, 3 runs (168 to 264 atoms): 149 to 307 s each on 16 vCPUs (AMD EPYC, Intel Xeon)."]}